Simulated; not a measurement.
{"formula": "Mn3Ni2Si", "space_group": "Fd-3m", "property": "Bader charges", "method": {"name": "r²SCAN, with Bader's analysis of the density", "program": "our DFT code", "known_error": "In our tests on over 100 crystals, our DFT code's and VASP's mean charges of an element differed by 0.01 e in the median, and by about 0.3 e at most, in perchlorates, where our DFT code's match a calculation with all the electrons."}, "notes": ["Sites are numbered by element in the order of the structure's list, and are given only where an element's atoms differ by 0.05 e or more.", "A range is over the atoms of one site, which the magnetic order or its distortion makes unlike.", "A Bader charge is not an oxidation state: in a salt it's usually smaller, and in an alloy it also counts how the atoms share the space.", "Our own script averages the atoms' charges, and gives any maximum of the density on a bond between two like atoms of a non-metal or metalloid to those atoms.", "Electrons between the atoms, as in an electride, count as an atom's unless the density has a maximum there.", "The remaining notes are on the crystal's structure and ground state.", "r²SCAN can give a metal moments that are too large, or that the real one lacks, and can choose the wrong order.", "r²SCAN's large moments on Mn made several metals' volumes over 5% too large in our tests."], "caution": "The crystal's structure or ground state is in some doubt; see the notes after the results.", "structure": {"origin_choice": 2, "cell": {"a": 10.677}, "sites": [["Mn", "48f", 0.4353, 0.125, 0.125], ["Ni", "32e", 0.209, 0.209, 0.209], ["Si", "16c", 0, 0, 0]], "relaxed_in": "r²SCAN", "starting_structure": "a calculated one from the Materials Project"}, "values": {"mean_charges_e": {"Mn": 0.47, "Ni": -0.76, "Si": 0.12}, "charges_of_unlike_sites_e": {"Mn": {"from": 0.43, "to": 0.49}}, "mean_basin_volumes_Å3": {"Mn": 12.9, "Ni": 12.7, "Si": 11.9}}, "ground_state": {"method": "r²SCAN", "program": "our DFT code", "energy_above_hull_meV_per_atom": 0, "magnetic_order": "ferrimagnetic", "kind_of_order_is_decided_in_this_method": false}, "notes_on_the_results": {"notes": ["The remaining notes are on the crystal's structure and ground state.", "The magnetic order is undecided, since the lowest states are too close to rank with confidence.", "In its magnetic order, a distortion strains the crystal by up to 0.6% and shifts atoms by up to 0.06 Å, which is averaged out in the structure that is given."]}, "run_times": {"this_property": ["Our DFT code, r²SCAN single point with Bader charges (24 atoms, 8×8×8 k-mesh, spin-polarised): 1.9 min on 16 vCPUs (AMD EPYC)."]}}